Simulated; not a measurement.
{"formula": "Na2MoO4", "space_group": "Fd-3m", "property": "the electronic and static permittivities, Born charges and optical vibrations at Γ", "method": {"name": "the dielectric response, starting from the crystal as relaxed in r²SCANh", "program": "our DFT code", "run_in": "r²SCANh", "as_run": ["Our DFT code calculated the response to a field and the vibrations at Γ by perturbation theory in r²SCANh, for the relaxed crystal. The force constants come from a coarser k-mesh than usual, and are corrected by the change that r²SCAN shows between the two."], "by_quantity": ["birefringence: r²SCANh, of the electrons alone, at long wavelengths; in size", "refractive index: r²SCANh, of the electrons alone, at long wavelengths"], "in_general": "Perturbation theory gives the electronic permittivity and, except in most magnets, the Born charges. Where it can't take the ground state's functional, another stands in. Harmonic vibrations give the ions' part. Against measurements, r²SCAN's electronic permittivity was typically 5% off (HSE06's 2%), at worst 31% high or 66% low, and the top frequency 3%. Across 120 crystals, r²SCAN's static permittivity was typically 4% off below 20, and 21% above. Our DFT code gives the electrons' response and force constants. A repeat uses VASP. Our own scripts take slopes where runs give only forces or Berry phases, impose symmetry and sum rules, find the modes, and apply Gonze and Lee's formulas."}, "notes": ["Our DFT code calculated the response to a field and the vibrations at Γ by perturbation theory in r²SCANh, for the relaxed crystal. The force constants come from a coarser k-mesh than usual, and are corrected by the change that r²SCAN shows between the two."], "structure": {"origin_choice": 2, "cell": {"a": 9.049}, "sites": [["Na", "16c", 0, 0, 0], ["Mo", "8b", 0.375, 0.375, 0.375], ["O", "32e", 0.2623, 0.2623, 0.2623]], "relaxed_in": "r²SCANh", "starting_structure": "a measured one from the Crystallography Open Database"}, "values": {"electronic_permittivity": 2.74, "static_permittivity": 5.9, "refractive_index": 1.657, "birefringence": 0, "lowest_optical_vibration_at_Γ_in_cm⁻¹": 122, "highest_vibration_at_Γ_without_the_longitudinal_shift_in_cm⁻¹": 930, "highest_vibration_at_Γ_with_the_longitudinal_shift_in_cm⁻¹": 933}, "notes_on_the_results": {"notes": ["Electronic permittivity ε∞, with the ions held: 2.74. Well below the gap and above the vibrations, the mean gives a refractive index of 1.657.", "Born charges in e, as means over directions: Na +1.24 (principal values +0.77, +1.48 and +1.48), Mo +3.49, O −1.49 (principal values −2.69, −0.89 and −0.89).", "Static permittivity, with the ions free and the cell held: 5.92. Of the 3.17 that the ions add to the mean, 1.41 comes from the vibration at 229 cm⁻¹ (kinetic energy 92% Na), 0.77 from that at 181 cm⁻¹ (79% Na and 16% Mo) and 0.55 from that at 848 cm⁻¹ (78% O and 21% Mo). The polar vibrations' mean frequency, weighted by what each adds and taken over inverse squares, is 239 cm⁻¹.", "Optical vibrations at Γ, without the longitudinal shift, in cm⁻¹: 122 (×3), 129 (×3), 178 (×3), 181* (×3), 207 (×2), 229* (×3), 245 (×3), 288, 313 (×2), 316* (×3), 384 (×2), 395 (×3), 828 (×3), 848* (×3), 924, 930. Those marked * are infrared-active. The lowest one's kinetic energy is 69% Mo and 31% O, and the highest one's 100% O. With the field that a long polar wave brings, the highest frequency in any direction is 933 cm⁻¹, and that vibration's kinetic energy is 79% O and 20% Mo."]}, "run_times": {"this_calculation": ["Our DFT code, r²SCANh DFPT Γ-point phonons with their ground state (14 atoms, 3×3×3 k-mesh): 1.8 min on 16 vCPUs (AMD EPYC).", "Our DFT code, r²SCAN DFPT Γ-point phonons with their ground state (14 atoms, 3×3×3 k-mesh): 87 s on 4 vCPUs (Intel Xeon).", "Our DFT code, r²SCAN DFPT Γ-point phonons with their ground state (14 atoms, 4×4×4 k-mesh): 24 s on 16 vCPUs (AMD EPYC).", "Our DFT code, r²SCANh single point (14 atoms, 16 k-points): 5 s on 16 vCPUs (AMD EPYC).", "Our DFT code, r²SCANh DFPT permittivity and Born charges with their ground state (14 atoms, 16 k-points): 19 s on 16 vCPUs (AMD EPYC).", "Together these used 47 vCPU-minutes."]}}